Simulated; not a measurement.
{"material": "amorphous SiO₂/largely crystalline HfO₂ with an oxide layer of 75% Sc and 25% Be", "family": "dipole layers between amorphous silica and largely crystalline hafnia", "design": {"dopant": "Be", "codopant": "Sc", "share": 75}, "added_cations_1e14_per_cm2": {"Be": 1.81, "Sc": 5.44}, "method": "Learned potentials made this structure. NEP89 quenched the two films, and PET-MAD relaxed them, and then, with every mass set to 25 u, melted the middle of the stack at 5000 K, held it at 3200 K for 4.5 ps, cooled it to 1400 K in 9 ps and then to 100 K, and relaxed it. r²SCAN at 500 eV (PAW, Γ point, dipole correction) then relaxed it for up to 12 steps, towards 0.12 eV/Å. Atoms tagged 0 stayed where the potentials put them, and those tagged 2 moved as one body. The undoped stacks' and crystalline oxides' values were calculated beforehand in the DFT code, with the same PAW files. A threshold shift is the vacuum step of a blank, which is the same stack with a layer of HfO₂, less this stack's.", "check_against_measurements": "This method missed its check: for six elements, differences between mean shifts were 0.32 V off, where 0.25 was allowed and predicting no change gives 0.44. That supports a large change's direction, and not its size. The other quantities are unchecked. No measured shift was compared for Be. Measured with Sc alone, in other stacks: −0.05 V for a whole film of its oxide, with fixed charge taken out (Adachi et al., ECS Transactions 11(4), 157, 2007).", "limits": "There is no silicon channel, gate metal or fixed charge, and the layer was put at the interface by hand. The potentials have no explicit long-range electrostatics. PET-MAD's energies favour large dipoles more than r²SCAN's do, so it probably exaggerates differences between layers. The slab's free faces can set its gap. The melt's height is fixed by an assumed volume for each oxide, which the added thickness mostly repeats.", "note": "This is one small glass. Its step scatters from glass to glass by 0.6 to 1.2 V, depending on the layer, so only the mean of many is a prediction. A state's shares are as the DFT code divides it among the atoms, and another division would give other shares.", "zero_of_the_shifts": "The blank only adds HfO₂ to HfO₂, which should shift nothing, yet its vacuum step lies 0.26 ± 0.05 V from that of the stack with no layer, for an unknown cause. So the zero of these shifts is unsure by about that much, and those from the blank were mostly more negative than the measured ones. This layer's mean shift is negative from the blank and positive from the stack with no layer, so the calculation doesn't show which way it moves a threshold.", "threshold_shift_of_all_cells_V": {"mean": -0.103, "standard_error": 0.061, "cells": 128, "mean_from_the_stack_with_no_layer": 0.162}, "r2SCAN": {"vacuum_step_hafnia_less_silica_eV": -1.003, "slab_gap_eV": 4.359, "highest_filled_state_shares": {"O": 0.94, "Si": 0.02, "Hf": 0.02, "Sc": 0.03, "Be": 0.0}, "lowest_empty_state_shares": {"O": 0.34, "Si": 0.01, "Hf": 0.41, "Sc": 0.23, "Be": 0.0}, "threshold_shift_V": -0.541, "largest_force_left_eV_per_angstrom": 0.056, "dopants": {"Be": {"effective_coordination_number": 3.95, "oxygen_bond_angstrom": 1.633, "share_of_its_oxygens_on_Si": 0.43, "share_of_its_oxygens_on_Hf": 0.57}, "Sc": {"effective_coordination_number": 4.51, "oxygen_bond_angstrom": 2.063, "share_of_its_oxygens_on_Si": 0.56, "share_of_its_oxygens_on_Hf": 0.44}}, "Si_O_Si_bridges": 41, "oxygens_on_one_Si": 13, "O_O_bonds": 0}, "structure_from_the_learned_potentials": {"cell_angstrom": [10.5, 10.5, 29.0], "elements": "O Si Si Si O O O Si O O O O O O O Si O O Si Si O O Si O O Si O O Si O Si O Si O Si O O O Si O O O O O Si Si O O O Si O O O O Si O O Si O O O O O Si O Si O Si Si Si O O O O O Hf O Hf O O Hf Hf Hf Hf Hf O O O Hf O O O O Hf O Hf O O O O O O O O O O O O O Hf O Hf Hf O Hf Hf O O O O Hf Hf O O O Hf O O Hf O Hf Hf Hf O O O Hf O O O O Hf O O O Sc O O Be O Sc Sc Sc O O Sc O O Sc O Be O O", "tags": "1110101001101010110001001000111010000111111011110110101010000101001110101111211111112121212222212212122212221221222111112111222111222211221221211111111111111111111", "positions_angstrom": [[10.091, 7.502, 14.816], [6.679, 8.586, 10.713], [1.312, 9.27, 11.983], [6.634, 8.382, 7.721], [3.578, 1.566, 14.208], [3.826, 2.789, 9.036], [7.749, 9.316, 11.608], [9.465, 2.589, 8.489], [0.504, 2.255, 8.025], [0.052, 4.676, 14.473], [1.236, 7.971, 12.943], [0.215, 10.23, 7.982], [5.133, 8.579, 11.134], [9.564, 5.928, 6.301], [5.96, 4.425, 11.784], [0.152, 10.073, 6.347], [0.015, 4.05, 11.89], [9.678, 6.836, 11.008], [8.408, 1.641, 6.052], [4.251, 2.934, 7.496], [5.741, 6.997, 7.723], [5.104, 10.27, 13.068], [5.97, 5.375, 7.644], [7.142, 5.053, 6.58], [8.108, 6.62, 13.005], [5.689, 0.572, 6.314], [8.088, 7.968, 7.178], [10.138, 7.206, 8.612], [9.175, 3.238, 11.46], [0.828, 8.788, 10.493], [5.788, 5.354, 10.518], [8.391, 1.663, 7.687], [3.0, 2.333, 10.364], [6.766, 9.087, 9.163], [2.854, 0.858, 6.36], [1.548, 0.157, 5.688], [4.211, 0.313, 5.644], [1.733, 1.292, 10.105], [0.37, 7.284, 10.044], [7.103, 4.478, 14.27], [4.192, 5.766, 10.571], [6.687, 2.764, 17.957], [2.406, 3.783, 10.757], [4.683, 4.481, 7.197], [0.98, 4.25, 13.138], [4.32, 8.951, 12.5], [6.904, 6.753, 10.711], [9.34, 2.406, 10.067], [3.076, 2.492, 6.435], [5.96, 3.864, 13.345], [1.66, 6.301, 10.184], [6.43, 4.784, 9.08], [0.443, 0.007, 12.602], [9.149, 4.119, 8.092], [8.348, 6.153, 11.533], [2.651, 0.53, 7.97], [2.894, 9.632, 12.034], [9.586, 7.378, 7.078], [9.504, 0.503, 5.653], [8.792, 3.213, 5.653], [6.974, 1.133, 5.463], [3.949, 1.739, 11.535], [6.045, 9.573, 6.808], [4.638, 1.313, 12.976], [5.433, 1.809, 7.35], [8.686, 4.574, 6.598], [8.301, 4.59, 11.122], [1.11, 7.994, 14.571], [2.648, 5.341, 11.035], [1.196, 0.878, 8.604], [5.953, 2.226, 13.206], [10.424, 8.464, 6.181], [8.434, 2.686, 19.875], [1.203, 9.542, 15.131], [1.464, 2.616, 19.637], [8.318, 6.715, 18.102], [10.118, 1.292, 21.722], [4.921, 1.504, 18.245], [4.881, 7.98, 19.885], [8.439, 5.212, 19.606], [4.981, 6.772, 18.054], [10.127, 4.162, 19.419], [10.071, 9.294, 19.417], [6.566, 9.376, 19.438], [6.618, 5.071, 23.11], [4.684, 5.263, 19.414], [4.869, 9.023, 23.475], [4.855, 2.7, 19.896], [4.869, 7.655, 22.004], [8.734, 2.142, 12.52], [3.114, 3.82, 21.524], [6.618, 6.539, 21.716], [10.121, 3.82, 21.527], [10.117, 5.069, 23.113], [3.116, 1.291, 21.719], [8.309, 1.443, 18.291], [4.865, 3.774, 23.475], [1.37, 9.02, 23.476], [6.672, 5.534, 17.921], [10.117, 6.539, 21.72], [9.945, 0.215, 17.713], [1.37, 3.773, 23.487], [1.367, 0.962, 23.537], [8.368, 0.966, 23.536], [4.836, 10.489, 19.645], [8.364, 6.218, 23.534], [6.625, 3.818, 21.527], [4.869, 0.964, 23.529], [8.356, 10.495, 19.701], [4.868, 2.405, 22.003], [6.625, 9.068, 21.521], [1.226, 1.282, 18.026], [1.367, 7.654, 22.001], [1.367, 6.216, 23.534], [8.368, 7.656, 22.002], [3.025, 4.077, 19.394], [10.114, 2.85, 17.799], [6.631, 0.315, 17.854], [6.563, 8.064, 17.941], [3.128, 7.822, 17.998], [10.118, 10.316, 23.107], [3.106, 9.308, 19.379], [1.301, 7.956, 19.868], [10.075, 8.038, 17.818], [3.12, 6.54, 21.72], [6.62, 10.32, 23.106], [10.12, 9.069, 21.52], [8.689, 10.241, 14.655], [6.594, 4.157, 19.384], [8.369, 7.938, 19.826], [1.367, 2.407, 22.011], [8.37, 2.409, 22.008], [3.117, 10.316, 23.106], [8.373, 3.774, 23.485], [1.293, 10.399, 19.521], [1.298, 5.262, 19.771], [3.117, 5.068, 23.111], [6.621, 1.29, 21.716], [3.78, 3.135, 17.64], [4.87, 6.216, 23.537], [8.371, 9.023, 23.477], [0.802, 4.036, 16.286], [3.117, 9.068, 21.519], [2.189, 4.929, 17.579], [1.722, 2.864, 13.446], [8.569, 5.877, 14.691], [8.093, 7.139, 16.134], [10.12, 5.407, 17.542], [3.501, 4.445, 16.677], [4.399, 5.764, 16.395], [9.276, 8.906, 15.906], [1.56, 0.904, 14.348], [3.644, 6.084, 14.536], [2.044, 6.942, 15.34], [2.643, 4.131, 15.372], [1.307, 6.747, 18.204], [2.151, 5.381, 12.656], [4.228, 7.69, 13.473], [8.788, 0.157, 12.803], [3.118, 0.459, 17.862], [3.192, 3.19, 14.219], [4.422, 4.202, 13.792], [1.188, 1.98, 16.042]]}, "structure_after_r2SCAN": {"cell_angstrom": [10.5, 10.5, 29.0], "elements": "O Si Si Si O O O Si O O O O O O O Si O O Si Si O O Si O O Si O O Si O Si O Si O Si O O O Si O O O O O Si Si O O O Si O O O O Si O O Si O O O O O Si O Si O Si Si Si O O O O O Hf O Hf O O Hf Hf Hf Hf Hf O O O Hf O O O O Hf O Hf O O O O O O O O O O O O O Hf O Hf Hf O Hf Hf O O O O Hf Hf O O O Hf O O Hf O Hf Hf Hf O O O Hf O O O O Hf O O O Sc O O Be O Sc Sc Sc O O Sc O O Sc O Be O O", "tags": "1110101001101010110001001000111010000111111011110110101010000101001110101111211111112121212222212212122212221221222111112111222111222211221221211111111111111111111", "positions_angstrom": [[9.931, 7.528, 14.772], [6.622, 8.594, 10.71], [1.233, 9.296, 11.96], [6.634, 8.382, 7.721], [3.46, 1.57, 14.195], [3.826, 2.789, 9.036], [7.687, 9.315, 11.617], [9.465, 2.589, 8.489], [0.504, 2.255, 8.025], [-0.09, 4.679, 14.36], [1.118, 7.998, 12.913], [0.215, 10.23, 7.982], [5.072, 8.62, 11.114], [9.564, 5.928, 6.301], [5.915, 4.414, 11.795], [0.152, 10.073, 6.347], [-0.027, 4.095, 11.785], [9.626, 6.866, 11.01], [8.408, 1.641, 6.052], [4.251, 2.934, 7.496], [5.741, 6.997, 7.723], [5.014, 10.263, 13.097], [5.97, 5.375, 7.644], [7.142, 5.053, 6.58], [7.999, 6.605, 12.971], [5.689, 0.572, 6.314], [8.088, 7.968, 7.178], [10.138, 7.206, 8.612], [9.122, 3.273, 11.42], [0.78, 8.809, 10.466], [5.762, 5.339, 10.519], [8.391, 1.663, 7.687], [2.985, 2.34, 10.36], [6.766, 9.087, 9.163], [2.854, 0.858, 6.36], [1.548, 0.157, 5.688], [4.211, 0.313, 5.644], [1.724, 1.292, 10.102], [0.335, 7.294, 10.052], [7.006, 4.47, 14.294], [4.168, 5.761, 10.56], [6.388, 2.778, 17.86], [2.384, 3.793, 10.725], [4.683, 4.481, 7.197], [0.894, 4.255, 13.072], [4.241, 8.96, 12.481], [6.843, 6.768, 10.692], [9.304, 2.394, 10.06], [3.076, 2.492, 6.435], [5.869, 3.858, 13.362], [1.633, 6.323, 10.186], [6.43, 4.784, 9.08], [0.356, 0.033, 12.56], [9.149, 4.119, 8.092], [8.292, 6.168, 11.503], [2.651, 0.53, 7.97], [2.815, 9.648, 12.022], [9.586, 7.378, 7.078], [9.504, 0.503, 5.653], [8.792, 3.213, 5.653], [6.974, 1.133, 5.463], [3.924, 1.744, 11.535], [6.045, 9.573, 6.808], [4.559, 1.311, 12.999], [5.433, 1.809, 7.35], [8.686, 4.574, 6.598], [8.241, 4.615, 11.064], [0.951, 8.014, 14.536], [2.619, 5.347, 11.018], [1.196, 0.878, 8.604], [5.877, 2.216, 13.25], [10.424, 8.464, 6.181], [8.132, 2.712, 19.76], [1.033, 9.557, 15.103], [1.169, 2.633, 19.549], [8.015, 6.752, 18.002], [9.812, 1.321, 21.622], [4.626, 1.509, 18.152], [4.583, 8.006, 19.788], [8.167, 5.241, 19.49], [4.69, 6.782, 17.983], [9.833, 4.173, 19.313], [9.782, 9.31, 19.329], [6.271, 9.397, 19.339], [6.312, 5.1, 23.01], [4.388, 5.273, 19.326], [4.563, 9.052, 23.375], [4.558, 2.715, 19.797], [4.564, 7.684, 21.905], [8.677, 2.22, 12.517], [2.808, 3.849, 21.425], [6.312, 6.568, 21.616], [9.815, 3.849, 21.428], [9.812, 5.098, 23.013], [2.81, 1.32, 21.619], [8.014, 1.451, 18.18], [4.559, 3.803, 23.375], [1.065, 9.048, 23.376], [6.388, 5.551, 17.836], [9.811, 6.568, 21.62], [9.659, 0.201, 17.597], [1.064, 3.802, 23.387], [1.061, 0.991, 23.437], [8.062, 0.995, 23.436], [4.537, 10.51, 19.555], [8.058, 6.246, 23.434], [6.319, 3.847, 21.427], [4.563, 0.993, 23.429], [8.067, 10.527, 19.596], [4.562, 2.434, 21.904], [6.319, 9.097, 21.422], [0.938, 1.287, 17.943], [1.061, 7.683, 21.902], [1.061, 6.245, 23.434], [8.063, 7.685, 21.902], [2.73, 4.089, 19.304], [9.846, 2.843, 17.696], [6.336, 0.324, 17.76], [6.265, 8.074, 17.85], [2.834, 7.825, 17.915], [9.812, 10.345, 23.008], [2.807, 9.326, 19.284], [1.01, 7.98, 19.771], [9.815, 8.035, 17.746], [2.814, 6.569, 21.62], [6.314, 10.349, 23.006], [9.814, 9.098, 21.421], [8.595, 10.324, 14.593], [6.309, 4.165, 19.283], [8.066, 7.97, 19.724], [1.061, 2.436, 21.911], [8.064, 2.438, 21.909], [2.811, 10.345, 23.006], [8.067, 3.803, 23.386], [0.989, 10.426, 19.439], [0.992, 5.283, 19.665], [2.811, 5.098, 23.011], [6.316, 1.32, 21.617], [3.478, 3.131, 17.549], [4.564, 6.245, 23.437], [8.065, 9.052, 23.378], [0.566, 4.032, 16.2], [2.811, 9.097, 21.42], [1.918, 4.933, 17.487], [1.616, 2.85, 13.351], [8.435, 5.915, 14.686], [7.869, 7.235, 16.046], [9.84, 5.395, 17.372], [3.231, 4.449, 16.603], [4.154, 5.741, 16.336], [9.11, 8.961, 15.847], [1.424, 0.916, 14.299], [3.466, 6.069, 14.467], [1.885, 6.959, 15.285], [2.424, 4.149, 15.27], [1.025, 6.763, 18.106], [2.091, 5.383, 12.631], [4.118, 7.676, 13.414], [8.694, 0.217, 12.754], [2.819, 0.45, 17.777], [3.056, 3.189, 14.171], [4.315, 4.177, 13.773], [0.96, 1.986, 15.951]]}, "run_times": ["melt and quench of 2 cells with the learned potential PET-MAD, 64 runs (163 atoms): 2,626 to 5,977 s each on 4 vCPUs (AMD EPYC, Intel Xeon).", "r²SCAN relaxation, 128 runs (163 atoms): 97 to 1,027 s each on 16 vCPUs (AMD EPYC, Intel Xeon).", "HSE06 single point, 4 runs (163 atoms): 608 to 987 s each on 16 vCPUs (AMD EPYC, Intel Xeon)."]}